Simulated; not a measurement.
{"formula": "FeGaRuO6", "space_group": "P-31c", "property": "magnetic ground state among collinear orders", "method": {"name": "r²SCAN+U (U = 2.5 eV on Fe)", "program": "dft", "known_error": "On oxides and halides with a U in our tests, it told rightly whether a magnet has a net moment or is an antiferromagnet in 158 of 184, missed measured ordered moments by 0.3 μB on average, and gave an order to 10 of 11 that really have none. Its competing phases and elements may have used one too. Put on one zero, their energies agreed within 0.13 meV per atom in nine of ten, but about one magnetic run in fifty ended in another state."}, "notes": ["The moments are spins alone, and a site's is that within a sphere whose radius is about 0.4 of its atom's shortest bond. That holds only a third to three quarters of a 4d or 5d ion's spin."], "caution": "Some of these results are doubtful; see the notes after them.", "values": {"magnetic_order": "ferrimagnetic", "kind_of_order_is_decided_in_this_method": true, "net_moment_μB_per_formula_unit": 3.0, "magnetisation_T": 0.38, "site_moments_μB": {"Fe": 3.99, "Ru": -1.08, "O": 0.04}, "spin_polarisation_at_fermi_level_percent": -100, "whole_band_gap_of_the_insulating_spin_eV": 0.92, "list_of_orders": [{"order": "the ground state's order (spins opposed in all of the Fe–Ru pairs at 3.60 Å, none of the Fe–Fe pairs at 4.97 Å and none of the Ru–Ru pairs at 5.20 Å)", "energy_meV_per_magnetic_atom": -139}, {"order": "spins opposed in 2/3 of the Fe–Ru pairs at 3.60 Å, 2/3 of the Fe–Fe pairs at 4.97 Å and 2/3 of the Ru–Ru pairs at 5.20 Å", "energy_meV_per_magnetic_atom": -89}, {"order": "spins opposed in half of the Fe–Ru pairs at 3.60 Å, none of the Fe–Fe pairs at 4.97 Å and none of the Ru–Ru pairs at 5.20 Å", "energy_meV_per_magnetic_atom": -74}, {"order": "parallel spins", "energy_meV_per_magnetic_atom": 0}]}, "structure": {"cell": {"a": 4.961, "c": 8.637}, "sites": [["Fe", "2b", 0, 0, 0], ["Ga", "2c", "1/3", "2/3", 0.25], ["Ru", "2d", "2/3", "1/3", 0.25], ["O", "12i", 0.0078, 0.3479, 0.6286]], "relaxed_in": "r²SCAN+U (U = 2.5 eV on Fe)", "starting_structure": "a calculated one from the Alexandria database"}, "ground_state": {"method": "r²SCAN+U", "program": "dft", "energy_above_hull_meV_per_atom": 100}, "notes_on_the_results": {"notes": ["By their coarse meshes of k-points, the list's energies can be several meV off.", "The polarisation is averaged over about 0.1 eV, and is negative since it favours the minority spin.", "Spins are opposed in all of the Fe–Ru pairs at 3.59 Å and in none of the Fe–Fe pairs at 4.32 Å.", "This is the lowest state found from 14 collinear starts. The list's distances and energies, per Fe or Ru atom, are from rougher runs with fewer k-points, on the structure relaxed from parallel spins. With the two compared states relaxed and with the full k-points, this state lies 142 meV per Fe or Ru atom below parallel spins. The list leaves out further states, from −65 up.", "The Ru ions lie on a symmetry axis and, by a rough count from the net moment, may have their d level partly filled. Uniform strains that split it led to no clearly lower state, but no run started from a Jahn–Teller distortion that alternates from ion to ion. So r²SCAN+U could have missed a gap that needs such a distortion, or an order of the orbitals or charges.", "The electrons with a U may settle in several states, and this is the lowest that a search found in this cell.", "It is a half-metal, with its gap in the majority spin.", "The crystal comes out as a metal with its U, which suits insulators: a U favours moments, and an order of charges or orbitals that would open a gap can be missed.", "The ground state leaves out spin–orbit coupling, which is strong on Ru, and can change or remove the moments, and with them the order and any gap."]}}